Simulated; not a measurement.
{"formula": "Ba2AcAg5Se6", "space_group": "C2/m", "property": "electric field gradients and quadrupole couplings", "method": {"name": "r²SCAN+rVV10", "program": "dft", "known_error": "In our tests on 74 crystals, 83 quadrupole couplings of various elements lay typically 10% from the measured ones, and within 25% four times in five, though small ones can be far off."}, "notes": ["The gradients are for atoms at rest. Vzz is the tensor's principal value of largest size. A coupling is the size of eQVzz/h, for the isotope's tabulated quadrupole moment Q (Stone, IAEA, INDC(NDS)-0833, 2021). A site's number counts its element's sites in the structure's order.", "We haven't compared a gradient at Ac with measurement, so the known error doesn't cover it.", "The values leave out spin–orbit coupling.", "The remaining notes are on the crystal's structure and ground state.", "r²SCAN+rVV10 puts Cu's and Ag's filled d levels too high, so such a compound's gap is typically 0.6 to 1.1 eV too narrow, and can close."], "caution": "Some of these results are doubtful; see the notes after them.", "structure": {"cell": {"a": 14.365, "b": 4.461, "c": 11.576, "beta": 92.89}, "sites": [["Ag", "2a", 0, 0, 0], ["Ag", "4i", 0.0261, 0, 0.2513], ["Ag", "4i", 0.3672, 0, 0.0284], ["Ba", "4i", 0.2469, 0, 0.7174], ["Ac", "2d", 0, 0.5, 0.5], ["Se", "4i", 0.1412, 0, 0.4446], ["Se", "4i", 0.1628, 0, 0.0948], ["Se", "4i", 0.4196, 0, 0.2492]], "relaxed_in": "r²SCAN+rVV10", "starting_structure": "a guess, made by putting other elements into another crystal's structure, and relaxing or resizing it with learned potentials"}, "values": {"sites": {"Ag1": {"Vzz_1e21_V_per_m2": -13.2, "asymmetry": 0.21}, "Ag2": {"Vzz_1e21_V_per_m2": 1.25, "asymmetry": 0.72}, "Ag3": {"Vzz_1e21_V_per_m2": 11.0, "asymmetry": 0.04}, "Ba": {"Vzz_1e21_V_per_m2": -3.48, "asymmetry": 0.38, "Vzz_axis": "along b", "isotope": "137Ba", "quadrupole_coupling_size_MHz": 19.9, "highest_NQR_line_MHz": 10.2}, "Ac": {"Vzz_1e21_V_per_m2": -6.07, "asymmetry": 0.77}, "Se1": {"Vzz_1e21_V_per_m2": 10.1, "asymmetry": 0.02}, "Se2": {"Vzz_1e21_V_per_m2": 9.56, "asymmetry": 0.39}, "Se3": {"Vzz_1e21_V_per_m2": 4.85, "asymmetry": 0.84}}}, "ground_state": {"method": "r²SCAN+rVV10", "program": "dft", "energy_above_hull_meV_per_atom": 0, "magnetic_order": "none"}, "notes_on_the_results": {"notes": ["Where the asymmetry is near 1, Vzz's sign and axis say little."]}, "run_times": {"this_property": ["r²SCAN+rVV10 single point with electric field gradients (14 atoms, 108 k-points): 28 s on 16 vCPUs (Intel Xeon)."]}}